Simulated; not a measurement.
{"formula": "Sc2NbAlB8", "space_group": "P6/mmm", "property": "orbital make-up of the electronic states", "method": {"name": "r²SCAN, with Löwdin's projections of the states", "program": "our DFT code", "known_error": "In our tests on 61 crystals, our DFT code and VASP agreed within 0.05 eV on a centre and 1 point on a share nine times in ten, but another choice of orbitals often changes a share by 10 to 60% of itself, and typically moves a centre by 0.1 eV, or by 0.3 for an early metal's d and 0.7 for a metal's p."}, "notes": ["Our DFT code projects the states on free atoms' orbitals, made orthogonal by Löwdin's method, and our own script averages over energy, so counts and shares are approximate.", "A shell's centre is the mean energy of the middle 80% of its filled states, over all its element's atoms, and its marks are the means around their 10% and 90% points. Its count includes its share of the bonds, so a formally empty shell has one too.", "Energies are from the Fermi level, and states are counted down to −17 eV. A shell may have gaps between its marks, so its centre is a mean and needn't be a level. Weight in a distant band can pull a mark far out, and the centre too.", "Densities of states are of both spins, and are converged to about 5%, except beside narrow peaks and in dips. Those at the Fermi level are averaged over about 0.1 eV, so beside a steep edge they take in its tail.", "The rest of the states lies in shells that aren't named, such as most elements' outer s, or in no orbital, as between the atoms. Most metals' empty p shells aren't projected on, so their neighbours' counts and shares take in part of that weight.", "The d shell of Sc is wide enough to take in part of the neighbours' states, so its weight in the filled states and at the Fermi level can be too high."], "values": {"filled_shells": {"Sc 3d": {"electrons_per_atom": 1.9, "centre_eV": -2.97, "lower_mark_eV": -8.4, "upper_mark_eV": -0.5}, "Nb 4d": {"electrons_per_atom": 4.0, "centre_eV": -4.06, "lower_mark_eV": -9.3, "upper_mark_eV": -1.1}, "Al 3p": {"electrons_per_atom": 1.4, "centre_eV": -7.99, "lower_mark_eV": -12.9, "upper_mark_eV": -2.5}, "B 2p": {"electrons_per_atom": 2.6, "centre_eV": -4.85, "lower_mark_eV": -9.7, "upper_mark_eV": -1.8}}, "states_at_the_fermi_level_per_eV_per_atom": 0.18, "mean_states_per_eV_per_atom_in_ranges_from_the_fermi_level": {"−1.5 to 0 eV": 0.19, "−0.3 to 0 eV": 0.17, "0 to 0.3 eV": 0.2, "0 to 1.5 eV": 0.19}, "shares_at_the_fermi_level_percent": {"Sc 3d": 37, "B 2p": 35, "Nb 4d": 19, "Al 3p": 2, "the rest": 8}, "states_at_the_fermi_level_per_eV_per_atom_of_its_element": {"Sc 3d": 0.4, "Nb 4d": 0.4, "Al 3p": 0.037, "B 2p": 0.093}}, "structure": {"cell": {"a": 3.075, "c": 13.705}, "sites": [["Sc", "2e", 0, 0, 0.2506], ["Nb", "1a", 0, 0, 0], ["Al", "1b", 0, 0, 0.5], ["B", "4h", "1/3", "2/3", 0.124], ["B", "4h", "1/3", "2/3", 0.3837]], "relaxed_in": "r²SCAN", "starting_structure": "a calculated one, made by putting other elements into a structure from the Materials Project or the Crystallography Open Database and relaxing it with the learned potential PET-OMat"}, "ground_state": {"method": "r²SCAN", "program": "our DFT code", "energy_above_hull_meV_per_atom": 44, "magnetic_order": "none"}, "notes_on_the_results": {"notes": ["Within 1.5 eV of the Fermi level the density of states, per eV and atom and averaged over about 0.1 eV, is highest (0.27) at +1.40 eV. Within 1.5 eV of the Fermi level it is lowest (0.082) at +0.70 eV."]}, "run_times": {"this_property": ["Our DFT code, r²SCAN single point with density of states (12 atoms, 507 k-points, 3,125-point k-mesh for the density of states): 8 s on 16 vCPUs (AMD EPYC)."]}}